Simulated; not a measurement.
{"formula": "BaVSe3", "space_group": "P6_3/mmc", "property": "surface energy and work function", "of": {"face": "(1 0 -1 1)", "terminations": ["half a plane of Se, with V at 0.36 Å beneath it as cut", "half a plane of Se, with BaSe at 1.42 Å beneath it as cut"]}, "method": {"name": "r²SCAN on a slab", "program": "dft", "known_error": "In our r²SCAN tests on four faces of Fe and Ni, work functions were 0.25 to 1.0 eV too low, and Fe's mean surface energy matched measurement; other magnets' are untested."}, "notes": ["The slab was started in the crystal's magnetic order, and no other was tried at the face.", "The surface stress is rough: in our test on one face of a metal, it went from 0.8 to 1.9 N/m with the mesh and the thickness.", "The moments are sizes, for each element's outermost atoms, however deep those lie. Each is within a sphere whose radius is about 0.4 of its atom's shortest bond, so a change in that bond at the face changes the value by that alone.", "The cut leaves half of one plane on each side, and a face that ends in a whole plane can have very different values.", "The cut breaks 16.8 Ba–Se (3.49 to 3.62 Å), 5.0 V–Se (2.52 Å) and 1.7 V–V (3.01 Å) bonds per nm², for the two new faces together.", "The slab's two sides differ, so its energy and stress are their means, and any pair of numbers is in the order of the terminations.", "The slab is bare and stoichiometric. A learned potential (PET-OMat) chose its cut and starting positions, from which r²SCAN relaxed it, with its middle held. A reconstruction may have been missed, and no other thickness was tried.", "The remaining notes are on the crystal's structure and ground state.", "A real form can lie above another if it is made at high pressure or temperature. DFT can also misrank two forms, as r²SCAN puts rutile above anatase, and hcp Co above bcc.", "Without a U, r²SCAN can turn an insulating sulfide or selenide with moments into a metal, as r²SCAN did GaV₄S₈ in our tests, though most such metals had no gap in HSE06 either.", "r²SCAN can give a metal moments that are too large, or that the real one lacks, and can choose the wrong order."], "caution": "Some of these results are doubtful; see the notes after them.", "structure": {"cell": {"a": 6.983, "c": 6.024}, "sites": [["Ba", "2c", "1/3", "2/3", 0.25], ["V", "2a", 0, 0, 0], ["Se", "6h", 0.8333, 0.6666, 0.25]], "relaxed_in": "r²SCAN", "starting_structure": "a measured one from the Crystallography Open Database", "slab": {"atoms": 30, "thickness_A": 12.8, "surface_cell": {"a": 6.98, "b": 9.22, "gamma": 67.8}}}, "values": {"mean_surface_energy_J_per_m2": 0.24, "work_function_eV": [5.62, 4.75], "mean_tensile_surface_stress_averaged_over_directions_N_per_m": 0.4, "outer_atoms_move_out_from_slab_middle_A": [{"Se": 0.38}, {"Se": -0.2}], "moment_within_spheres_of_topmost_atoms_μB": [{"V": 0.07}, {"V": 0.46}], "their_moment_within_spheres_in_the_crystal_μB": [{"V": 1.45}, {"V": 1.45}]}, "ground_state": {"method": "r²SCAN", "program": "dft", "energy_above_hull_meV_per_atom": 21, "magnetic_order": "ferromagnetic"}, "notes_on_the_results": {"notes": ["Relaxing moves Se atoms by up to 1.8 Å, so the values are of a face that has rearranged, and may no longer end as it was cut.", "The atoms of so soft a crystal can stay where the learned potential left them, with forces under the limit, so the outer atoms' moves are unsure.", "The remaining notes are on the crystal's structure and ground state.", "Another structure of this formula, one from the Materials Project in space group Cmc2_1, lies 15 meV per atom below the crystal."]}, "run_times": {"this_property": ["The learned potential PET-OMat, first guess at the structure, which DFT may not use (10 atoms): 13 s on 4 vCPUs (Intel Xeon).", "The learned potential PET-OMat, screening and relaxations of candidate slabs, 3 runs (at most 96 atoms): from 48 s (1 face) to 4.6 min (12 faces) on 16 vCPUs, summing to 7.1 min.", "r²SCAN relaxation in a fixed cell, 3 runs (spin-polarised, cell with vacuum): from 45 s (20 atoms, 36 k-points, 5 steps) to 8.1 min (40 atoms, 18 k-points, 10 steps) on 16 vCPUs (AMD EPYC), summing to 13 min.", "r²SCAN single point, 6 runs (spin-polarised): from 47 s (10 atoms, 792 k-points) to 4.5 min (40 atoms, 32 k-points, cell with vacuum) on 16 vCPUs (AMD EPYC), summing to 13 min.", "Together these used 8.7 vCPU-hours.", "These runs were for 3 cuts of its faces together."]}}